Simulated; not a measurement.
{"formula": "MnGa2Br6", "space_group": "C2/c", "property": "magnetic ordering temperature, exchange couplings and magnons", "method": {"name": "r²SCAN+U+rVV10 (U = 1.7 eV on Mn) fit to collinear orders' energies, with a classical Monte Carlo", "program": "The DFT code and UppASD 6.0.2", "known_error": "On oxides and fluorides with a U it was mostly too low, and came within a quarter of the measured ordering temperature for 7 of 9 in our first test but only 1 of 11 in a second, where it gave 0.1 to 2 times the measured one, and it was far too high for a ferromagnetic iodide."}, "notes": ["The couplings are from the energies of collinear orders, with the relaxed crystal held. 10 runs were made, in cells of up to 36 atoms. The k-meshes have 12 to 24 points.", "The magnons are from linear spin-wave theory without anisotropy.", "The Curie–Weiss temperature is much rougher than an ordering temperature, and can have the wrong sign where couplings compete.", "A coupling's neighbours are the number of such pairs that an atom of its first site has, on average.", "With the same couplings, quantum spins S would have mean-field and Curie–Weiss temperatures (S + 1)/S times as large as these classical ones.", "With a U the couplings and magnons may still be too strong. Classical spins order too low, which can hide that in the temperature.", "The remaining notes are on the crystal's structure and ground state.", "In our tests on five chlorides and bromides, the gap in r²SCAN with a U was up to 1.5 eV too narrow.", "r²SCAN+U+rVV10 can choose the wrong magnetic order, or give one to a crystal that really has none."], "caution": "Some of these results are doubtful; see the notes after them.", "values": {"neel_temperature_K": null, "mean_field_temperature_K": 53, "curie_weiss_temperature_K": -54, "model_keeps_the_order": true, "magnon_bandwidth_meV": 5.4, "fastest_magnon_speed_km_per_s": 2.7, "slowest_magnon_speed_km_per_s": 0.38, "mean_spins_with_what_they_induce_μB": {"Mn": 5.0}, "chief_couplings": [{"pair": "Mn–Mn", "distance_Å": 3.52, "neighbours": 2, "spins": "opposed", "J_meV": -6.91}, {"pair": "Mn–Mn", "distance_Å": 6.63, "neighbours": 2, "spins": "parallel", "J_meV": -0.08}, {"pair": "Mn–Mn", "distance_Å": 8.63, "neighbours": 2, "spins": "opposed", "J_meV": -0.04}]}, "structure": {"cell": {"a": 14.516, "b": 11.404, "c": 6.626, "beta": 101.48}, "sites": [["Mn", "4e", 0, 0.0517, 0.25], ["Ga", "8f", 0.0837, 0.4238, 0.2598], ["Br", "8f", 0.1084, 0.0901, 0.5992], ["Br", "8f", 0.1682, 0.4194, 0.6208], ["Br", "8f", 0.1263, 0.2542, 0.108]], "relaxed_in": "r²SCAN+U+rVV10 (U = 1.7 eV on Mn)", "starting_structure": "a calculated one from the Alexandria database"}, "ground_state": {"method": "r²SCAN+U+rVV10", "program": "dft", "energy_above_hull_meV_per_atom": 39, "magnetic_order": "antiferromagnetic"}, "notes_on_the_results": {"notes": ["They are fitted to E = −Σ J e·e over pairs of unit vectors, so a positive J favours parallel spins. There are 3 couplings, out to 8.6 Å, which take in those of longer bonds. The fit misses the energies by 0.02 meV per spin, where those energies span 14 meV per spin.", "All of one atom's couplings add up to: Mn +13.7 meV. In such a sum each counts as positive where it favours this order. In the model, parallel spins lie 14 meV per spin above this order, with the structure held.", "In the model this order is stable against every small turn, so no spiral, canting or other order lies lower.", "In a classical Monte Carlo (UppASD) it orders at 6.0 K, against 53 K in mean field. Its couplings of over a twentieth of the strongest join the spins only into chains. The Monte Carlo's figure then rests on what little holds the order together, and on the shape of the sample that was simulated, so it isn't given as a value. Whether and where the real crystal orders would also depend on quantum fluctuations and on the anisotropy, which is left out.", "The remaining notes are on the crystal's structure and ground state.", "The crystal's relaxation moved far from the starting structure."]}, "run_times": {"this_property": ["r²SCAN+U+rVV10 single point, 10 runs (spin-polarised): from 10 s to 37 s (both of those: 36 atoms, 12 k-points) on 16 vCPUs (Intel Xeon), summing to 3.0 min.", "UppASD, classical Heisenberg Monte Carlo temperature scan with the model's ground state and spin waves (2 spins and 6 couplings per cell, supercells of some thousands of spins): 17 s on 16 vCPUs (AMD EPYC).", "Together these used 53 vCPU-minutes."]}}